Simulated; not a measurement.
{"formula": "Tm2Cu2In", "space_group": "P4/mbm", "property": "optical response and colour of a metal", "method": {"name": "r²SCAN", "program": "our DFT code", "known_error": "In our tests on 21 metals, its reflectance near 633 nm missed the measured one by 4 percentage points in the median, but by 19 to 28 in copper, TiN and AuAl₂, and in an earlier test by 38 in VN."}, "notes": ["The spectrum is that of independent particles, without local fields or spin–orbit coupling. The free electrons' damping isn't calculated, but taken as 0.1 eV. The transitions between bands are smeared by 0.1 eV, and their lifetimes, which would smooth peaks and dips, are left out.", "A reflectance is a flat surface's at normal incidence, and the colour is that of its mirror reflection in daylight. They and ε are means over polarisations. The film is free-standing and has that mean ε, and the sunlight is AM1.5G. The sphere is far smaller than the wavelength, and a value for a range is a mean over photon energy. The dip is the lowest clear local minimum from 390 to 750 nm, and its place is only rough.", "r²SCAN puts the filled d bands of Cu too high, so any transitions from them begin too low, in a true metal by some tenths of an eV. The 4f electrons of Tm are held in the core, so every transition from or to them is missing.", "The lowest plasmon is taken as the first energy at which ε₁ rises through zero with an ε₂ under 2, or under 5 if that zero is sharp. The strongest peak of energy loss can lie far higher. Over 8 eV ε₁ often grazes zero, so the plasmon can be many eV wide, and another zero could have counted. Its energy hasn't been tested against measurement.", "The remaining notes are on the crystal's structure and ground state.", "Tm is calculated as trivalent, with its 4f electrons held in the core, so their moment and levels are left out. Its PAW file is pslibrary's, regenerated with an added f projector that was set by agreement with VASP."], "structure": {"cell": {"a": 7.397, "c": 3.656}, "sites": [["Tm", "4g", 0.1709, 0.6709, 0], ["Cu", "4h", 0.3791, 0.8791, 0.5], ["In", "2b", 0, 0, 0.5]], "relaxed_in": "r²SCAN", "starting_structure": "a calculated one from the Materials Project"}, "values": {"unscreened_plasma_energy_of_free_electrons_eV": 4.25, "least_unscreened_plasma_energy_over_polarisations_eV": 3.46, "polarisation_of_plasmon_and_onset": "along c", "lowest_plasmon_eV": 13.85, "interband_onset_eV": null, "reflectance_percent": {"450 nm": 47, "550 nm": 51, "633 nm": 59, "650 nm": 60}, "permittivity_at_633_nm": {"ε1": -2.7, "ε2": 15}, "dip_in_reflectance": {"wavelength_nm": 490, "reflectance_percent": 42}, "interband_ε2": {"0.5 eV": 53, "0.75 eV": 30, "1 eV": 32, "1.25 eV": 29, "1.5 eV": 20, "2 eV": 15, "3 eV": 11, "5 eV": 5.9}, "plasmonic_quality_−ε1/ε2_at_633_nm": 0.17, "colour_CIELAB": {"L*": 77, "a*": 7, "b*": 6, "C*": 10}, "sunlight_absorbed_by_an_opaque_piece_percent": 39, "daylight_through_a_10_nm_film_percent": 33, "width_of_hyperbolic_range_eV": 0.0, "absorption_of_a_small_sphere_in_water_um2_per_um3": {"400 to 700 nm": 21, "700 to 1350 nm": 5.1}, "mean_interband_ε2_from_800_to_2500_nm": 31}, "ground_state": {"method": "r²SCAN", "program": "our DFT code", "energy_above_hull_meV_per_atom": 0, "magnetic_order_without_4f_moments": "none"}, "notes_on_the_results": {"notes": ["The free electrons' plasma energy is 4.25 eV (3.5 across c and 5.5 along c). The plasmon is given for light polarised along c, where the crystal conducts best. That polarisation's ε₁ first rises through zero at 2.34 eV, but with an ε₂ of 5.4 that is too damped to count as a plasmon. The lowest zero that is sharp, or has little loss, is the plasmon at 13.85 eV.", "For light polarised along c, the ε₂ of the transitions between bands is already over 1 at 0.3 eV, the lowest energy that is looked at, so no onset is given. A clear window, in which it stays under 1 just above the plasmon, is looked for only where the plasmon lies under 5 eV.", "At 633 nm, by axis, ε is −0.18 + 21i across c and −7.6 + 5.3i along c. Depending on the polarisation, it reflects 54% across c and 70% along c, a contrast of 16 points.", "Between 0.5 and 5 eV, a small sphere of it in water absorbs with its most prominent peak at 2.24 eV, where its cross-section for each volume is 24 μm² per μm³ and ε is −1.8 + 5.0i for the polarisation that absorbs most. By 5 eV that cross-section has risen further, to 89. The sphere's plasmon needs ε₁ near −3.5 and a small ε₂.", "From 2.35 eV to 3.02 eV, ε₁ is negative for one polarisation and positive for another, and that is the widest of several such stretches. But to count as hyperbolic it has to be larger in size than ε₂ in both, and no such range is 0.05 eV wide. Within that stretch it comes nearest at 2.42 eV, where ε is −2.4 + 13i across c and 1.2 + 5.7i along c."]}, "run_times": {"this_property": ["Our DFT code, r²SCAN single point with independent-particle optics (10 atoms, 300 k-points, 78 empty bands): 20 min on 4 vCPUs (AMD EPYC)."]}}